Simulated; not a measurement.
{"material": "amorphous Al₅₆Hf₄₄ oxide", "family": "amorphous high-κ oxides", "design": {"base": "Al", "second": "Hf", "second_percent": 44, "third": null, "third_percent": 0, "fourth": null, "fourth_percent": 0, "nitrogen": 0}, "nominal_atomic_percent": {"Al": 20.59, "Hf": 16.18, "O": 63.24}, "method": "One cell of this glass, which learned potentials quenched from the melt and DFT then relaxed. One cell's values scatter about the glass's. Springs kept the hot anions from pairing. So fast a quench leaves more disorder than a real glass has, and the composition may really crystallise or unmix. VASP then calculated the cells in r²SCAN+rVV10 at one k-point, without spin. A cell counts as relaxed if no force is over 0.15 eV/Å. A learned potential proposes how the ions follow a strain or a field, and directions in which it slides are pinned. That can leave one cell's modulus a fifth too high. The moduli are Voigt's averages, an upper bound. Neighbours are counted within 1.32 times the cation's usual distance to its three nearest anions, and their means are over the cations. The mean bond length averages each kind of bond's median. The formation energy is from the elements' crystals and molecules, whose runs had their own cutoff and k-meshes, with no correction. The electrons' responses are plain r²SCAN's. The spectrum is of independent electrons on a finer mesh, with the empty bands raised by HSE06's shift. Tauc's line is fitted where α is 30,000 to 200,000 per cm, and no gap is given where it ends well below the cells' lowest transitions. The index is at 633 nm, from ε∞ in a finite field, with that spectrum's dispersion.", "check_against_measurements": {"summary": "Against measurements on dense films and bulk glasses of oxides and oxynitrides, this method's mean error, and its root-mean-square error in a change, were: density 1% low and 5% (45 cases); Young's modulus 18% low and 21% (29 cases); index 1% high and 3% (34 cases); dielectric constant κ 3% low and 37% (76 cases); Tauc gap 13% low and 23% (31 cases, and 1 with no value). Over amorphous materials of all sorts, they were 1% high and 2% for 50 bond lengths, and 1% high and 13% for 53 coordination numbers. No formation energy or thermal conductivity was compared.", "properties": {"density": {"bar": "met", "least_change_taken_as_resolved": "12%"}, "Young's modulus": {"bar": "missed, with an error in a change of 21% (23% among films), against a bar of 11% and 64% for predicting no change", "least_change_taken_as_resolved": "26%"}, "refractive index": {"bar": "missed, with an error in a change of 4.1% among films, against a bar of 3.5% and 19% for predicting no change", "least_change_taken_as_resolved": "7%"}, "dielectric constant κ": {"bar": "missed, with an error in a change of 37% (45% among films), against a bar of 15% and 90% for predicting no change", "least_change_taken_as_resolved": "57%"}, "Tauc gap": {"bar": "missed, with an error in a change of 23%, against a bar of 9% and 39% for predicting no change", "least_change_taken_as_resolved": "26%"}, "mean bond length": {"bar": "missed, with an error in a change of 2.7% among films, against a bar of 2% and 22% for predicting no change", "least_change_taken_as_resolved": "4%"}, "mean coordination number": {"bar": "missed, with an error in a change of 13% (15% among films), against a bar of 10% and 69% for predicting no change", "least_change_taken_as_resolved": "17%"}}}, "atoms_in_the_cell": {"Al": 20, "Hf": 16, "O": 62}, "density_g_per_cm3": 6.423, "youngs_modulus_gpa": 140.903, "mean_coordination": 5.333, "mean_bond_length_angstrom": 1.956, "formation_energy_ev_per_atom": -3.462, "static_dielectric_constant": 14.444, "refractive_index": 1.881, "tauc_gap_ev": 5.886, "bulk_modulus_gpa": 116.834, "shear_modulus_gpa": 54.235, "electronic_dielectric_constant": 3.461, "hse06_gap_between_levels_at_gamma_ev": 5.616, "failures": [], "structure_from_the_learned_potential": {"cubic_cell_side_angstrom": 10.438, "positions_angstrom": {"Al": [[4.594, 5.354, 3.417], [8.856, 5.422, 1.933], [9.165, 4.833, 5.219], [9.713, 2.961, 7.474], [8.422, 9.309, 9.33], [2.862, 9.112, 9.984], [4.27, 7.419, 6.118], [7.209, 3.306, 3.925], [3.298, 8.857, 2.691], [0.819, 6.865, 0.765], [3.18, 0.873, 1.499], [9.962, 2.873, 2.299], [3.874, 6.46, 0.653], [0.051, 3.222, 10.131], [5.592, 9.596, 0.342], [8.17, 0.975, 6.132], [2.453, 4.113, 1.451], [6.9, 5.838, 6.467], [6.542, 6.798, 1.062], [4.858, 5.761, 8.707]], "Hf": [[6.159, 0.547, 3.4], [8.749, 8.305, 6.304], [5.607, 10.043, 7.744], [6.301, 3.005, 8.228], [1.598, 6.779, 8.103], [6.173, 7.78, 3.704], [0.289, 10.269, 0.458], [3.287, 1.181, 5.654], [1.607, 3.845, 4.635], [0.481, 0.284, 4.13], [8.695, 5.887, 8.948], [1.036, 10.353, 7.499], [5.35, 2.978, 1.381], [2.491, 3.215, 8.17], [8.859, 8.486, 2.428], [1.12, 7.399, 4.944]], "O": [[2.054, 8.88, 8.415], [5.322, 6.517, 7.195], [7.279, 1.682, 4.819], [0.572, 2.093, 8.265], [8.808, 6.024, 6.668], [9.807, 8.379, 4.449], [4.689, 1.385, 4.307], [10.018, 6.794, 1.998], [7.922, 5.911, 0.378], [1.86, 9.969, 5.623], [1.737, 1.807, 4.519], [9.036, 8.991, 0.494], [10.247, 1.778, 0.76], [2.606, 6.966, 6.291], [7.303, 4.455, 5.392], [2.298, 0.346, 0.062], [6.639, 8.562, 1.389], [1.354, 8.479, 0.42], [5.804, 4.126, 3.128], [2.206, 5.938, 1.216], [4.241, 4.64, 0.922], [8.763, 4.214, 3.37], [8.112, 2.178, 7.435], [10.076, 3.456, 5.854], [4.849, 9.233, 3.477], [6.926, 4.971, 8.147], [0.131, 6.47, 9.569], [6.857, 10.043, 9.505], [3.252, 6.526, 9.244], [0.257, 7.988, 6.867], [5.099, 6.599, 2.218], [9.65, 4.129, 1.019], [9.808, 0.232, 6.017], [3.814, 8.421, 0.994], [5.344, 1.481, 7.282], [7.635, 6.677, 2.709], [4.61, 9.125, 6.33], [6.936, 2.127, 2.411], [2.715, 1.079, 7.633], [3.398, 2.539, 1.724], [9.455, 4.012, 8.858], [1.797, 3.577, 10.186], [5.493, 6.603, 10.123], [4.49, 9.552, 9.358], [4.865, 6.556, 4.691], [10.335, 9.83, 2.397], [2.318, 7.727, 3.503], [9.718, 1.669, 3.527], [1.524, 4.835, 7.633], [2.421, 10.38, 2.747], [0.341, 5.589, 4.716], [7.145, 7.379, 5.48], [1.109, 3.586, 2.639], [3.051, 4.696, 3.619], [9.939, 10.153, 8.929], [4.439, 4.018, 8.422], [6.291, 2.715, 10.099], [7.501, 9.425, 3.722], [7.465, 9.897, 6.78], [8.259, 7.849, 8.355], [2.96, 3.17, 6.118], [5.014, 0.566, 1.384]]}}, "structure_relaxed_by_dft": {"cubic_cell_side_angstrom": 10.429, "positions_angstrom": {"Al": [[4.589, 5.346, 3.415], [8.85, 5.421, 1.938], [9.161, 4.835, 5.22], [9.71, 2.962, 7.47], [8.412, 9.305, 9.316], [2.853, 9.102, 9.98], [4.266, 7.413, 6.114], [7.204, 3.299, 3.919], [3.3, 8.848, 2.686], [0.824, 6.86, 0.769], [3.179, 0.877, 1.502], [9.943, 2.873, 2.296], [3.875, 6.454, 0.655], [0.053, 3.222, 10.121], [5.575, 9.569, 0.346], [8.154, 0.98, 6.132], [2.455, 4.106, 1.452], [6.895, 5.838, 6.463], [6.539, 6.784, 1.066], [4.867, 5.75, 8.705]], "Hf": [[6.162, 0.544, 3.391], [8.742, 8.321, 6.289], [5.592, 10.043, 7.749], [6.291, 3.011, 8.215], [1.597, 6.771, 8.095], [6.172, 7.773, 3.702], [0.287, 10.268, 0.45], [3.284, 1.162, 5.64], [1.596, 3.825, 4.63], [0.47, 0.273, 4.121], [8.692, 5.89, 8.935], [1.032, 10.329, 7.488], [5.348, 2.976, 1.38], [2.489, 3.201, 8.157], [8.852, 8.477, 2.418], [1.127, 7.405, 4.941]], "O": [[2.041, 8.866, 8.418], [5.317, 6.514, 7.189], [7.263, 1.681, 4.819], [0.575, 2.084, 8.254], [8.806, 6.017, 6.671], [9.811, 8.387, 4.435], [4.683, 1.387, 4.287], [10.013, 6.792, 1.999], [7.916, 5.901, 0.377], [1.848, 9.928, 5.604], [1.735, 1.789, 4.518], [9.029, 8.983, 0.486], [10.232, 1.78, 0.757], [2.604, 6.959, 6.291], [7.302, 4.453, 5.388], [2.295, 0.351, 0.064], [6.634, 8.55, 1.402], [1.358, 8.477, 0.439], [5.81, 4.13, 3.113], [2.21, 5.93, 1.22], [4.249, 4.637, 0.91], [8.762, 4.212, 3.368], [8.106, 2.187, 7.43], [10.074, 3.448, 5.846], [4.846, 9.229, 3.471], [6.91, 4.979, 8.151], [0.134, 6.47, 9.565], [6.84, 10.023, 9.5], [3.25, 6.522, 9.237], [0.254, 7.98, 6.864], [5.089, 6.592, 2.217], [9.648, 4.135, 1.019], [9.781, 0.214, 6.009], [3.826, 8.425, 0.993], [5.329, 1.489, 7.273], [7.629, 6.662, 2.711], [4.603, 9.124, 6.322], [6.946, 2.127, 2.403], [2.717, 1.062, 7.618], [3.394, 2.54, 1.724], [9.454, 4.015, 8.85], [1.8, 3.572, 10.175], [5.493, 6.611, 10.113], [4.472, 9.546, 9.348], [4.857, 6.553, 4.687], [10.306, 9.842, 2.38], [2.331, 7.71, 3.496], [9.711, 1.674, 3.529], [1.51, 4.824, 7.627], [2.413, 10.367, 2.744], [0.344, 5.591, 4.721], [7.139, 7.38, 5.483], [1.108, 3.574, 2.636], [3.053, 4.68, 3.627], [9.926, 10.146, 8.913], [4.43, 4.014, 8.407], [6.295, 2.714, 10.084], [7.498, 9.413, 3.728], [7.451, 9.899, 6.792], [8.251, 7.849, 8.34], [2.949, 3.157, 6.112], [5.012, 0.568, 1.381]]}}, "run_times": ["melt and quench on the learned potential PET-MAD-S 1.6 (with VASP's single points, to correct its pressure), 6 runs (98 to 103 atoms): 5,562 to 8,067 s each on 4 vCPUs (AMD EPYC).", "r²SCAN+rVV10 relaxation in VASP, 6 runs (98 to 103 atoms): 203 to 1,130 s each on 16 vCPUs (AMD EPYC, Intel Xeon).", "r²SCAN response to a field in VASP, 4 runs (98 to 103 atoms): 561 to 1,327 s each on 16 vCPUs (AMD EPYC, Intel Xeon).", "r²SCAN+rVV10 force constants in VASP, 4 runs (98 to 103 atoms): 543 to 728 s each on 16 vCPUs (AMD EPYC, Intel Xeon).", "r²SCAN+rVV10 elastic constants in VASP, 6 runs (98 to 103 atoms): 712 to 1,428 s each on 16 vCPUs (AMD EPYC, Intel Xeon).", "HSE06 levels in VASP, 4 runs (98 to 103 atoms): 159 to 242 s each on 16 vCPUs (AMD EPYC).", "r²SCAN optical spectrum in VASP, 4 runs (98 to 103 atoms): 405 to 629 s each on 16 vCPUs (AMD EPYC, Intel Xeon)."]}